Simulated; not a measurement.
{"formula": "LaY2Te3", "space_group": "P-3m1", "property": "Bader charges", "method": {"name": "r²SCAN+rVV10, with Bader's analysis of the density", "program": "our DFT code", "known_error": "In our tests on over 100 crystals, our DFT code's and VASP's mean charges of an element differed by 0.01 e in the median, and by about 0.3 e at most, in perchlorates, where our DFT code's match a calculation with all the electrons."}, "notes": ["A Bader charge is not an oxidation state: in a salt it's usually smaller, and in an alloy it also counts how the atoms share the space.", "Our own script averages the atoms' charges, and gives any maximum of the density on a bond between two like atoms of a non-metal or metalloid to those atoms.", "Electrons between the atoms, as in an electride, count as an atom's unless the density has a maximum there.", "The values leave out spin–orbit coupling."], "structure": {"cell": {"a": 4.395, "c": 10.924}, "sites": [["La", "1a", 0, 0, 0], ["Y", "2d", "1/3", "2/3", 0.3375], ["Te", "1b", 0, 0, 0.5], ["Te", "2d", "1/3", "2/3", 0.8183]], "relaxed_in": "r²SCAN+rVV10", "starting_structure": "a calculated one from the Open Quantum Materials Database"}, "values": {"mean_charges_e": {"La": 1.42, "Y": 1.66, "Te": -1.58}, "mean_basin_volumes_Å3": {"La": 24.9, "Y": 17.3, "Te": 41.1}}, "ground_state": {"method": "r²SCAN+rVV10", "program": "our DFT code", "energy_above_hull_meV_per_atom": 18, "magnetic_order": "none"}, "run_times": {"this_property": ["Our DFT code, r²SCAN+rVV10 single point with Bader charges (6 atoms, 576 k-points): 23 s on 4 vCPUs (AMD EPYC)."]}}